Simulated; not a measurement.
{"formula": "La2AuGe3", "space_group": "C2/m", "property": "plasma frequency and Fermi velocity", "method": {"name": "r²SCAN", "program": "The DFT code and BoltzTraP2 26.3.1", "known_error": "In our tests on 28 metals, its plasma frequencies missed the measured ones by 13% in the median and were mostly too high, most of all in the magnets Fe and FeSn, at 1.7 and 2.6 times the measured."}, "notes": ["BoltzTraP2 interpolated the bands from 1448 irreducible k-points. The sums over the Fermi surface are at 300 K, without spin–orbit coupling. The plasma frequency is Drude's, unscreened. All electrons are taken to have one mean free path λ, which isn't calculated. Correlations that make electrons heavier are left out."], "values": {"plasma_frequency_eV": 2.58, "rms_fermi_velocity_1e5_m_per_s": 3.47, "resistivity_times_mean_free_path_1e-16_ohm_m2": 27.7, "lowest_plasma_frequency_eV": 2.27, "highest_plasma_frequency_eV": 2.92, "resistivity_times_mean_free_path_along_best_axis_1e-16_ohm_m2": 22.1, "resistivity_times_mean_free_path_along_worst_axis_1e-16_ohm_m2": 34.8}, "structure": {"cell": {"a": 9.027, "b": 8.565, "c": 8.674, "beta": 121.19}, "sites": [["La", "4g", 0, 0.2477, 0], ["La", "4i", 0.2468, 0, 0.4972], ["Au", "4i", 0.308, 0, 0.1654], ["Ge", "4i", 0.1985, 0, 0.83], ["Ge", "8j", 0.051, 0.2489, 0.665]], "relaxed_in": "r²SCAN", "starting_structure": "a calculated one from the Alexandria database"}, "ground_state": {"method": "r²SCAN", "program": "dft", "energy_above_hull_meV_per_atom": 0, "magnetic_order": "none"}, "notes_on_the_results": {"notes": ["The plasma frequency is 2.92 eV at 9° from c, 2.51 along b and 2.27 at 9° from the normal to the bc plane, with a root mean square of 2.58. On their own k-mesh, these sums have 0.51 states per eV and atom at the Fermi level.", "The resistivity times λ is 22.1 × 10⁻¹⁶ Ω m² at 6° from c, 29.2 along b and 34.8 at 6° from the normal to the bc plane, with a harmonic mean of 27.7."]}, "run_times": {"this_property": ["r²SCAN single point with band energies, 7 runs (12 atoms, 175 k-points): from 18 s (bands at 78 k-points) to 1.8 min (bands at 544 k-points) on 16 vCPUs, summing to 5.7 min.", "BoltzTraP2, band interpolation and Boltzmann transport, 4 runs (12 atoms, 5 bands): from 2 s (78 irreducible k-points) to 9 s (1,448 irreducible k-points) on 4 vCPUs (AMD EPYC), summing to 16 s.", "Together these used 93 vCPU-minutes."]}}